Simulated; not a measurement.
{"formula": "HfCo2Au", "space_group": "P4/mmm", "property": "relaxed structure and formation energy", "method": {"name": "r²SCAN", "program": "our DFT code", "known_error": "On magnetic metals in our tests, it missed measured formation enthalpies by 0.08 eV per atom and volumes by 2% on average. Its competing phases and elements may have used any of our builds. Put on one zero, their energies agreed within 0.13 meV per atom in nine of ten, but about one magnetic run in fifty ended in another state."}, "notes": ["A learned potential took the relaxation's first steps, and DFT finished it. No distortion of lower symmetry was looked for, except any that an order of spins or orbitals brings, so the crystal may be unstable against one.", "The values with spin–orbit coupling rest on a further run, with no atom moved and the spins started along c. All the others leave it out. In our tests on six compounds, our DFT code and VASP differed by 0.01 eV per atom on average in the coupling's effect on the formation energy.", "The hull is built from a list of measured and predicted phases of these elements, in the same method. Most of those were relaxed by a learned potential and then loosely by DFT, which in a few left the potential's cell as it was.", "In our tests the cohesive energies of 22 transition metals missed by 0.4 eV per atom on average, and a compound carries its elements' errors in proportion.", "The states at the Fermi level are averaged over about 0.1 eV.", "The formation energy is relative to hcp Hf, ferromagnetic fcc Co (lower in r²SCAN than its usual form) and fcc Au.", "Our list of phases has no other structure of this formula, so none was compared.", "r²SCAN puts the magnetic metals Cr, Fe and Co too low in energy beside many of their compounds, so one that has been made can seem unstable, most of all where that element is among its competing phases. In our tests, the formation energies of CoSb, Co₂P, Zr₂Co, HfCo₂, FeGe, FeSi and Cr₃Si lay about 0.1 to 0.2 eV per atom above measured ones, but those of Pt's alloys with Cr or Fe (CrPt₃, FePt, FePt₃ and Fe₃Pt) lay about as far below.", "r²SCAN can give a metal moments that are too large, or that the real one lacks, and can choose the wrong order."], "structure": {"cell": {"a": 3.963, "c": 3.606}, "sites": [["Hf", "1a", 0, 0, 0], ["Co", "2e", 0, 0.5, 0.5], ["Au", "1c", 0.5, 0.5, 0]], "relaxed_in": "r²SCAN", "before_relaxation": {"source": "a calculated one from the Alexandria database", "space_group": "P4/mmm", "cell": {"a": 3.995, "c": 3.615}, "sites": [["Hf", "1a", 0, 0, 0], ["Co", "2e", 0, 0.5, 0.5], ["Au", "1c", 0.5, 0.5, 0]]}}, "values": {"formation_energy_eV_per_atom": -0.197, "energy_above_hull_meV_per_atom": 154, "cohesive_energy_eV_per_atom": 5.01, "band_gap_eV": 0.0, "states_at_fermi_level_per_eV_per_atom": 0.28, "unenhanced_sommerfeld_coefficient_mJ_per_K2_per_mol_of_atoms": 0.67, "density_g_per_cm3": 14.46, "volume_Å3_per_atom": 14.16, "magnetic_order": "ferromagnetic", "kind_of_order_is_decided_in_this_method": true, "net_moment_μB_per_formula_unit": 0.93, "formation_energy_with_spin_orbit_eV_per_atom": -0.229, "band_gap_with_spin_orbit_eV": 0.0, "states_at_fermi_level_with_spin_orbit_per_eV_per_atom": 0.28, "dimensions_of_bonding": 3, "is_polar": false, "nearest_neighbours_Å": {"Co–Au": 2.68, "Hf–Co": 2.68}, "neighbours": {"Hf": "8 Co at 2.68 Å and 4 Au at 2.80 Å [cuboctahedron]", "Co": "4 Hf at 2.68 Å, 4 Au at 2.68 Å and 4 Co at 2.80 Å [cuboctahedron]", "Au": "8 Co at 2.68 Å and 4 Hf at 2.80 Å [cuboctahedron]"}, "shortest_distances_of_other_pairs_Å": {"Hf–Hf": 3.61, "Au–Au": 3.61}, "lowest_mixture_of_other_formulas": [{"formula": "Hf6Co23", "space_group": "Fm-3m", "share_of_atoms": 0.604, "formation_energy_eV_per_atom": -0.211, "structure_is_from": "the Materials Project"}, {"formula": "HfAu2", "space_group": "I4/mmm", "share_of_atoms": 0.375, "formation_energy_eV_per_atom": -0.596, "structure_is_from": "the Materials Project"}, {"formula": "Co", "share_of_atoms": 0.021}], "energy_above_that_mixture_meV_per_atom": 154}, "run_times": {"relaxation_and_ground_state": ["The learned potential PET-OMat, first guess at the structure, which DFT may not use (4 atoms): 13 s on 4 vCPUs (AMD EPYC).", "Our DFT code, r²SCAN single point, 16 runs: from 6 s (4 atoms, 144 k-points, spin-polarised) to 39 s (16 atoms, 160 k-points, spin-polarised, light settings) on 4 vCPUs, summing to 4.9 min.", "Our DFT code, r²SCAN single point (16 atoms, 972 k-points, spin-polarised): 79 s on 16 vCPUs (AMD EPYC).", "Our DFT code, r²SCAN relaxation (4 atoms, 686 k-points, spin-polarised, 5 steps): 18 s on 4 vCPUs (AMD EPYC).", "Our DFT code, r²SCAN relaxation, 5 runs (spin-polarised): from 15 s (8 atoms, 384 k-points, 6 steps) to 32 s (16 atoms, 196 k-points, 6 steps) on 16 vCPUs, summing to 2.1 min.", "Our DFT code, r²SCAN single point (4 atoms, 588 k-points, spin-polarised, light settings): 28 s on 4 vCPUs (AMD EPYC).", "Our DFT code, r²SCAN single point with band energies (4 atoms, 3,888 k-points, bands at 333 k-points, spin-polarised): 16 s on 16 vCPUs (AMD EPYC).", "Our DFT code, r²SCAN single point with density of states (4 atoms, 2,662 k-points, spin-polarised): 32 s on 4 vCPUs (AMD EPYC).", "Our DFT code, r²SCAN+SOC single point with density of states (4 atoms, 2,662 k-points): 24 s on 16 vCPUs (AMD EPYC).", "Together these used 91 vCPU-minutes."]}}